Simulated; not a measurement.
{"formula": "V2Pt9Al", "space_group": "P4/mmm", "property": "plasma frequency and Fermi velocity", "method": {"name": "r²SCAN", "program": "The DFT code and BoltzTraP2 26.3.1", "known_error": "In our tests on 28 metals, its plasma frequencies missed the measured ones by 13% in the median and were mostly too high, most of all in the magnets Fe and FeSn, at 1.7 and 2.6 times the measured."}, "notes": ["BoltzTraP2 interpolated the bands from 429 irreducible k-points. The sums over the Fermi surface are at 300 K, without spin–orbit coupling. The plasma frequency is Drude's, unscreened. All electrons are taken to have one mean free path λ, which isn't calculated. Correlations that make electrons heavier are left out.", "These are the figures of the magnetic order that is given, and can change much with that order.", "The remaining notes are on the crystal's structure and ground state.", "r²SCAN can give a metal moments that are too large, or that the real one lacks, and can choose the wrong order."], "structure": {"cell": {"a": 3.886, "c": 11.737}, "sites": [["V", "2g", 0, 0, 0.3303], ["Pt", "1c", 0.5, 0.5, 0], ["Pt", "2e", 0, 0.5, 0.5], ["Pt", "2h", 0.5, 0.5, 0.3337], ["Pt", "4i", 0, 0.5, 0.1683], ["Al", "1a", 0, 0, 0]], "relaxed_in": "r²SCAN", "starting_structure": "a calculated one from the Alexandria database"}, "values": {"plasma_frequency_eV": 3.54, "rms_fermi_velocity_1e5_m_per_s": 3.62, "resistivity_times_mean_free_path_1e-16_ohm_m2": 15.6, "lowest_plasma_frequency_eV": 2.43, "highest_plasma_frequency_eV": 3.98, "resistivity_times_mean_free_path_along_best_axis_1e-16_ohm_m2": 12.6, "resistivity_times_mean_free_path_along_worst_axis_1e-16_ohm_m2": 29.4}, "ground_state": {"method": "r²SCAN", "program": "dft", "energy_above_hull_meV_per_atom": 3, "magnetic_order": "antiferromagnetic"}, "notes_on_the_results": {"notes": ["The plasma frequency is 3.98 eV in the ab plane and 2.43 along c, with a root mean square of 3.54. On their own k-mesh, these sums have 0.54 states per eV and atom at the Fermi level.", "The resistivity times λ is 12.6 × 10⁻¹⁶ Ω m² in the ab plane and 29.4 along c, with a harmonic mean of 15.6."]}, "run_times": {"this_property": ["r²SCAN single point with band energies, 11 runs (24 atoms, 324 k-points, spin-polarised): from 50 s (bands at 36 k-points) to 1.9 min (bands at 160 k-points) on 16 vCPUs (AMD EPYC), summing to 17 min.", "BoltzTraP2, band interpolation and Boltzmann transport, 4 runs (24 atoms): from 7 s (42 bands, 36 irreducible k-points) to 14 s (48 bands, 429 irreducible k-points) on 4 vCPUs (AMD EPYC), summing to 39 s.", "Together these used 4.6 vCPU-hours."]}}